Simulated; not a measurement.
{"formula": "Y2Zr", "space_group": "I4/mmm", "property": "a calculation that gave no result", "of": {"calculation": "the spins' linear response", "settings": {"transition": "Néel", "functional": "r2SCAN"}}, "method": {"name": "the spins' linear response, for the crystal as relaxed in r²SCAN", "program": "dft"}, "notes": ["The remaining notes are on the crystal's structure and ground state.", "r²SCAN can give a metal moments that are too large, or that the real one lacks, and can choose the wrong order."], "caution": "The crystal's structure or ground state is in some doubt; see the notes after the results.", "structure": {"cell": {"a": 3.46, "c": 14.943}, "sites": [["Y", "4e", 0, 0, 0.346], ["Zr", "2a", 0, 0, 0]], "relaxed_in": "r²SCAN", "starting_structure": "a calculated one from the Alexandria database"}, "ground_state": {"method": "r²SCAN", "program": "dft", "energy_above_hull_meV_per_atom": 130, "magnetic_order": "antiferromagnetic"}, "notes_on_the_results": {"notes": ["The calculation in r²SCAN gave no ordering temperature. The response couldn't be completed, as happens where a moment dies on the finer mesh or the state is unstable, so there are no values.", "The remaining notes are on the crystal's structure and ground state.", "Another structure of this formula, one built by analogy with a form of Sc₂Zr, in space group C2/m, lies 35 meV per atom below the crystal."]}, "run_times": {"this_calculation": ["r²SCAN single point (6 atoms, 120 k-points, spin-polarised, light settings): 13 s on 4 vCPUs (Intel Xeon).", "r²SCAN single point with exchange couplings, stopped by an error (6 atoms, 576 k-points, spin-polarised): 32 s on 16 vCPUs (AMD EPYC).", "Together these used 9.4 vCPU-minutes."]}}